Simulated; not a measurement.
{"series": "Cr_W in monolayer WS₂", "what_changes": "the biaxial strain", "about": "These values are gathered from the members' own records, and the series may have further members that aren't given here. A pair of members is compared in the methods that have both. The methods disagree on it if two put it in opposite orders, each by more than any stated margin, and it's otherwise too close to tell if one is within that margin. Signs are counted likewise. A percentage is null where the mean size is within the margin. Agreement between methods doesn't show that they're right.", "quantities": [{"quantity": "the neutral defect's formation energy, with every element from its own phase, in eV", "methods_and_checks": ["Plane-wave DFT, of single defects or pairs in free-standing monolayers, in cells of 72 to 252 sites at Γ, with no spin–orbit coupling. Each charge's lowest shape and spin was searched for, and charged cells are corrected to a lone defect. HSE06, r²SCAN+rVV10 and rev-vdW-DF2 are relaxed on their own lattices. The screened hybrid, whose exact exchange follows the sheet's screening, is a single point on HSE06's structure. X_Y is X on a site of Y, v a vacancy, ad an adatom and i an interstitial. The levels missed their lab check, by about 15% of the gap against 12 that were measured on substrates, and ordered those no better than chance. HSE06's type of doping was right in 24 of 26 cases. No formation energy was checked against a measurement."], "members": [{"member": "-2%", "note": "Its reservoir is a metal that HSE06 suits poorly.", "HSE06": 1.57, "r²SCAN+rVV10": 0.72, "rev-vdW-DF2": 0.41}, {"member": "0%", "note": "Its reservoir is a metal that HSE06 suits poorly.", "HSE06": 1.64, "r²SCAN+rVV10": 0.88, "rev-vdW-DF2": 0.56}, {"member": "+2%", "note": "Its reservoir is a metal that HSE06 suits poorly.", "HSE06": 1.63, "r²SCAN+rVV10": 0.98, "rev-vdW-DF2": 0.69}, {"member": "+4%", "note": "Its reservoir is a metal that HSE06 suits poorly.", "HSE06": 1.53, "r²SCAN+rVV10": 0.98, "rev-vdW-DF2": 0.78}], "agreement": {"margin": 0.1, "all methods": {"on_each_member's_sign": {"agree": 4, "disagree": 0}, "on_each_pair's_order": {"agree": 0, "disagree": 1, "too_close_to_tell": 5}}, "r²SCAN+rVV10 against HSE06": {"on_each_member's_sign": {"agree": 4, "disagree": 0}, "on_each_pair's_order": {"agree": 0, "disagree": 0, "too_close_to_tell": 6}, "mean_difference": -0.703, "mean_absolute_difference_as_percent_of_the_mean_size": 44.1, "mean_absolute_difference_in_changes_between_members_as_percent_of_their_mean_size": null}, "rev-vdW-DF2 against HSE06": {"on_each_member's_sign": {"agree": 4, "disagree": 0}, "on_each_pair's_order": {"agree": 0, "disagree": 1, "too_close_to_tell": 5}, "mean_difference": -0.982, "mean_absolute_difference_as_percent_of_the_mean_size": 61.7, "mean_absolute_difference_in_changes_between_members_as_percent_of_their_mean_size": null}}}, {"quantity": "the (+1/0) level, in eV above the middle of each method's own gap", "methods_and_checks": ["Plane-wave DFT, of single defects or pairs in free-standing monolayers, in cells of 72 to 252 sites at Γ, with no spin–orbit coupling. Each charge's lowest shape and spin was searched for, and charged cells are corrected to a lone defect. HSE06, r²SCAN+rVV10 and rev-vdW-DF2 are relaxed on their own lattices. The screened hybrid, whose exact exchange follows the sheet's screening, is a single point on HSE06's structure. X_Y is X on a site of Y, v a vacancy, ad an adatom and i an interstitial. The levels missed their lab check, by about 15% of the gap against 12 that were measured on substrates, and ordered those no better than chance. HSE06's type of doping was right in 24 of 26 cases. No formation energy was checked against a measurement."], "members": [{"member": "-2%", "note": "HSE06's gap is 2.55 eV. The defect overlaps its images, so this value depends on the cell's size.", "HSE06": -1.51}, {"member": "0%", "note": "HSE06's gap is 2.36 eV.", "HSE06": -1.36, "screened hybrid": -1.37, "r²SCAN+rVV10": -1.3}, {"member": "+2%", "note": "HSE06's gap is 1.87 eV.", "HSE06": -1.13, "screened hybrid": -1.12}, {"member": "+4%", "note": "HSE06's gap is 1.38 eV. The defect overlaps its images, so this value depends on the cell's size.", "HSE06": -0.92, "screened hybrid": -0.89}], "agreement": {"margin": 0.1, "all methods": {"on_each_member's_sign": {"agree": 3, "disagree": 0}, "on_each_pair's_order": {"agree": 3, "disagree": 0}}, "screened hybrid against HSE06": {"on_each_member's_sign": {"agree": 3, "disagree": 0}, "on_each_pair's_order": {"agree": 3, "disagree": 0}, "mean_difference": 0.01, "mean_absolute_difference_as_percent_of_the_mean_size": 1.5, "mean_absolute_difference_in_changes_between_members_as_percent_of_their_mean_size": 9.1}}}, {"quantity": "the (0/-1) level, in eV above the middle of each method's own gap", "methods_and_checks": ["Plane-wave DFT, of single defects or pairs in free-standing monolayers, in cells of 72 to 252 sites at Γ, with no spin–orbit coupling. Each charge's lowest shape and spin was searched for, and charged cells are corrected to a lone defect. HSE06, r²SCAN+rVV10 and rev-vdW-DF2 are relaxed on their own lattices. The screened hybrid, whose exact exchange follows the sheet's screening, is a single point on HSE06's structure. X_Y is X on a site of Y, v a vacancy, ad an adatom and i an interstitial. The levels missed their lab check, by about 15% of the gap against 12 that were measured on substrates, and ordered those no better than chance. HSE06's type of doping was right in 24 of 26 cases. No formation energy was checked against a measurement."], "members": [{"member": "-2%", "note": "HSE06's gap is 2.55 eV.", "HSE06": 0.61, "screened hybrid": 0.73, "r²SCAN+rVV10": 0.85, "rev-vdW-DF2": 1.05}, {"member": "0%", "note": "HSE06's gap is 2.36 eV.", "HSE06": 0.61, "screened hybrid": 0.7, "r²SCAN+rVV10": 0.78, "rev-vdW-DF2": 0.97}, {"member": "+2%", "note": "HSE06's gap is 1.87 eV.", "HSE06": 0.59, "screened hybrid": 0.66, "r²SCAN+rVV10": 0.67, "rev-vdW-DF2": 0.87}, {"member": "+4%", "note": "HSE06's gap is 1.38 eV.", "HSE06": 0.54, "screened hybrid": 0.59, "r²SCAN+rVV10": 0.57, "rev-vdW-DF2": 0.69}], "agreement": {"margin": 0.1, "all methods": {"on_each_member's_sign": {"agree": 4, "disagree": 0}, "on_each_pair's_order": {"agree": 0, "disagree": 0, "too_close_to_tell": 6}}, "screened hybrid against HSE06": {"on_each_member's_sign": {"agree": 4, "disagree": 0}, "on_each_pair's_order": {"agree": 0, "disagree": 0, "too_close_to_tell": 6}, "mean_difference": 0.0825, "mean_absolute_difference_as_percent_of_the_mean_size": 14.0, "mean_absolute_difference_in_changes_between_members_as_percent_of_their_mean_size": null}, "r²SCAN+rVV10 against HSE06": {"on_each_member's_sign": {"agree": 4, "disagree": 0}, "on_each_pair's_order": {"agree": 0, "disagree": 0, "too_close_to_tell": 6}, "mean_difference": 0.13, "mean_absolute_difference_as_percent_of_the_mean_size": 22.1, "mean_absolute_difference_in_changes_between_members_as_percent_of_their_mean_size": null}, "rev-vdW-DF2 against HSE06": {"on_each_member's_sign": {"agree": 4, "disagree": 0}, "on_each_pair's_order": {"agree": 0, "disagree": 0, "too_close_to_tell": 6}, "mean_difference": 0.307, "mean_absolute_difference_as_percent_of_the_mean_size": 52.3, "mean_absolute_difference_in_changes_between_members_as_percent_of_their_mean_size": null}}}]}